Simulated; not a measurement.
{"material": "amorphous SiO₂/largely crystalline HfO₂ with an oxide layer of 75% Ti and 25% Ho", "family": "dipole layers between amorphous silica and largely crystalline hafnia", "design": {"dopant": "Ho", "codopant": "Ti", "share": 75}, "added_cations_1e14_per_cm2": {"Ho": 1.81, "Ti": 5.44}, "method": "Learned potentials made this structure. NEP89 quenched the two films, and PET-MAD relaxed them, and then, with every mass set to 25 u, melted the middle of the stack at 5000 K, held it at 3200 K for 4.5 ps, cooled it to 1400 K in 9 ps and then to 100 K, and relaxed it. r²SCAN in our DFT code at 500 eV (PAW, Γ point, dipole correction) then relaxed it for up to 12 steps, towards 0.12 eV/Å. Atoms tagged 0 stayed where the potentials put them, and those tagged 2 moved as one body. The undoped stacks' and crystalline oxides' values were calculated beforehand in our DFT code, with the same PAW files. A threshold shift is the vacuum step of a blank, which is the same stack with a layer of HfO₂, less this stack's. The learned potential is poor for open 4f shells, so it melted Y in place of Ho, and only the DFT relaxation tells the two apart. There Ho is trivalent, with its 4f electrons held in the core, so their levels are left out of the gap.", "check_against_measurements": "This method missed its check: for six elements, differences between mean shifts were 0.32 V off, where 0.25 was allowed and predicting no change gives 0.44. That supports a large change's direction, and not its size. The other quantities are unchecked. No measured shift was compared for Ho. Measured with Ti alone, in other stacks: about +0.25 V for 1 nm of its oxide (Maeng et al., Applied Physics Letters 96, 082905, 2010).", "limits": "There is no silicon channel, gate metal or fixed charge, and the layer was put at the interface by hand. The potentials have no explicit long-range electrostatics. PET-MAD's energies favour large dipoles more than r²SCAN's do, so it probably exaggerates differences between layers. The slab's free faces can set its gap. The melt's height is fixed by an assumed volume for each oxide, which the added thickness mostly repeats.", "note": "This is one small glass. Its step scatters from glass to glass by 0.6 to 1.2 V, depending on the layer, so only the mean of many is a prediction. A state's shares are as our DFT code divides it among the atoms, and another division would give other shares.", "caution": "Some of these results are doubtful; see the notes after them.", "zero_of_the_shifts": "The blank only adds HfO₂ to HfO₂, which should shift nothing, yet its vacuum step lies 0.26 ± 0.05 V from that of the stack with no layer, for an unknown cause. So the zero of these shifts is unsure by about that much, and those from the blank were mostly more negative than the measured ones. This layer's mean shift is negative from the blank and positive from the stack with no layer, so the calculation doesn't show which way it moves a threshold.", "threshold_shift_of_all_cells_V": {"mean": -0.212, "standard_error": 0.063, "cells": 127, "mean_from_the_stack_with_no_layer": 0.057}, "r2SCAN": {"vacuum_step_hafnia_less_silica_eV": -1.319, "slab_gap_eV": 3.358, "highest_filled_state_shares": {"Si": 0.0, "O": 0.95, "Hf": 0.05, "Ti": 0.0, "Ho": 0.0}, "lowest_empty_state_shares": {"Si": 0.01, "O": 0.23, "Hf": 0.02, "Ti": 0.74, "Ho": 0.01}, "threshold_shift_V": -0.155, "largest_force_left_eV_per_angstrom": 0.085, "dopants": {"Ho": {"effective_coordination_number": 5.57, "oxygen_bond_angstrom": 2.299, "share_of_its_oxygens_on_Si": 0.33, "share_of_its_oxygens_on_Hf": 0.58}, "Ti": {"effective_coordination_number": 4.44, "oxygen_bond_angstrom": 1.862, "share_of_its_oxygens_on_Si": 0.35, "share_of_its_oxygens_on_Hf": 0.39}}, "Si_O_Si_bridges": 40, "oxygens_on_one_Si": 16, "O_O_bonds": 0}, "structure_from_the_learned_potentials": {"cell_angstrom": [10.5, 10.5, 29.0], "elements": "Si Si O O O O O Si O O Si O O O Si O O O Si O O Si Si O O O O Si O O O O Si O Si O Si O Si O O O O O Si O Si Si Si O O Si Si O O O O O O Si O O O O O Si O Si Si O Si O O O O Hf O Hf Hf Hf O O O O O O Hf Hf Hf O O O Hf Hf Hf O O O O O Hf O O O O Hf Hf O O Hf O Hf O O O Hf Hf O O O Hf Hf O O Hf O Hf Hf O Hf O Hf O O O O O O O O O O O O O O O Ti O Ti Ti Ti O O Ho O O O O O O O O O Ti Ho Ti", "tags": "00011101010000001100100100011011000111101101111110000000010110110001011022212212211211211212211211212222111122221212121212111122212211111111222211111111111111111111111", "positions_angstrom": [[7.484, 8.54, 6.303], [7.099, 0.85, 6.292], [1.597, 6.34, 5.961], [1.154, 9.893, 17.543], [4.779, 6.389, 11.405], [8.642, 10.26, 11.86], [4.735, 9.194, 8.97], [1.499, 7.977, 11.158], [6.748, 2.186, 5.425], [0.474, 0.562, 10.941], [2.865, 2.581, 6.428], [6.34, 3.605, 7.536], [8.898, 7.745, 6.35], [1.711, 3.65, 5.992], [1.023, 4.974, 6.602], [5.766, 0.5, 7.192], [5.657, 4.109, 12.297], [7.091, 7.686, 12.67], [5.43, 6.338, 6.067], [4.28, 2.982, 5.788], [5.99, 1.224, 12.171], [6.027, 9.98, 8.442], [9.657, 0.68, 8.122], [10.203, 8.503, 14.334], [5.428, 6.012, 7.682], [2.886, 7.628, 7.918], [1.308, 4.886, 8.205], [5.18, 4.877, 10.952], [10.02, 5.16, 10.335], [9.919, 5.189, 6.411], [6.454, 0.261, 9.792], [10.102, 3.217, 15.145], [6.574, 5.019, 8.319], [10.076, 2.051, 8.916], [5.82, 3.424, 5.995], [1.825, 2.703, 10.289], [5.285, 0.416, 10.948], [3.396, 2.015, 15.843], [2.651, 6.048, 18.908], [6.456, 7.503, 5.637], [4.092, 1.321, 10.277], [9.959, 2.882, 11.446], [7.07, 8.876, 7.851], [1.603, 6.548, 10.393], [9.725, 4.44, 11.768], [6.441, 4.905, 9.904], [0.389, 4.538, 14.634], [1.348, 8.625, 14.183], [9.807, 9.942, 10.786], [3.097, 2.569, 8.028], [2.08, 8.963, 5.832], [1.762, 10.338, 6.662], [2.645, 7.499, 6.313], [8.332, 1.097, 7.312], [2.472, 10.2, 8.106], [7.482, 9.965, 5.492], [10.321, 6.966, 8.361], [2.527, 8.888, 10.317], [4.007, 6.961, 5.624], [0.592, 5.869, 9.328], [1.842, 8.005, 12.732], [2.395, 1.121, 5.907], [9.344, 10.035, 9.23], [4.05, 3.994, 10.158], [0.201, 0.15, 6.992], [9.241, 6.435, 7.24], [7.943, 5.784, 7.932], [0.356, 2.074, 10.369], [3.154, 8.936, 8.84], [10.445, 8.483, 11.063], [3.314, 2.633, 9.654], [5.884, 4.93, 5.339], [5.571, 4.208, 21.644], [5.573, 7.708, 21.638], [8.098, 0.714, 21.838], [0.16, 8.081, 19.57], [8.095, 7.713, 21.835], [4.314, 0.708, 23.222], [0.721, 0.682, 19.187], [9.564, 4.21, 23.234], [2.844, 7.705, 21.829], [6.638, 6.022, 20.042], [2.261, 4.706, 17.995], [0.324, 0.721, 21.64], [7.74, 2.433, 16.741], [9.449, 1.662, 18.737], [4.316, 4.206, 23.227], [4.575, 1.1, 19.782], [8.756, 9.577, 15.652], [5.604, 2.46, 23.601], [4.722, 7.967, 17.588], [0.32, 4.208, 21.651], [9.564, 7.711, 23.222], [3.3, 3.972, 16.345], [7.784, 0.469, 19.01], [3.165, 2.454, 23.656], [7.868, 10.045, 17.3], [5.769, 0.745, 18.239], [0.356, 9.463, 23.585], [1.93, 4.359, 14.987], [1.733, 9.459, 22.117], [0.322, 7.707, 21.64], [2.848, 0.711, 21.831], [3.166, 9.456, 23.643], [9.778, 4.214, 17.742], [5.628, 7.78, 19.499], [5.748, 4.175, 19.449], [4.845, 7.91, 14.233], [8.415, 5.966, 23.655], [9.568, 0.712, 23.225], [5.575, 0.718, 21.642], [1.728, 2.458, 22.13], [7.476, 4.958, 14.961], [5.604, 9.459, 23.589], [4.182, 2.994, 19.802], [6.98, 5.961, 22.127], [1.864, 0.653, 16.084], [8.096, 4.211, 21.847], [4.168, 5.99, 19.398], [3.166, 5.961, 23.653], [8.815, 5.967, 16.965], [6.983, 9.463, 22.126], [9.61, 9.724, 19.503], [5.125, 3.553, 17.415], [3.103, 9.256, 18.23], [6.816, 2.433, 19.952], [4.313, 7.706, 23.217], [1.728, 5.955, 22.129], [8.417, 9.462, 23.653], [0.641, 3.96, 19.135], [0.355, 5.963, 23.601], [6.98, 2.462, 22.132], [9.577, 6.924, 18.447], [2.916, 0.755, 18.722], [8.22, 7.596, 15.841], [1.421, 5.774, 19.995], [1.634, 9.436, 20.029], [4.306, 9.296, 19.837], [6.947, 9.321, 19.971], [7.251, 10.411, 14.596], [8.416, 2.461, 23.661], [5.604, 5.96, 23.594], [0.356, 2.458, 23.604], [2.845, 4.207, 21.844], [8.091, 2.352, 13.346], [3.633, 9.985, 16.368], [1.021, 2.228, 17.432], [6.67, 3.846, 16.365], [0.2, 4.926, 13.022], [3.998, 7.506, 15.741], [7.542, 0.728, 12.939], [5.376, 7.85, 12.437], [7.136, 5.102, 17.678], [1.38, 2.423, 20.054], [8.695, 6.725, 13.789], [5.871, 2.942, 14.865], [1.692, 10.198, 14.363], [4.173, 5.718, 15.926], [8.29, 4.874, 12.387], [2.056, 7.447, 18.347], [2.222, 7.766, 15.286], [10.142, 5.782, 15.376], [4.958, 9.477, 11.643], [10.038, 0.674, 15.899], [6.95, 3.781, 13.51], [5.393, 0.937, 16.112], [9.69, 2.346, 16.714]]}, "structure_after_r2SCAN": {"cell_angstrom": [10.5, 10.5, 29.0], "elements": "Si Si O O O O O Si O O Si O O O Si O O O Si O O Si Si O O O O Si O O O O Si O Si O Si O Si O O O O O Si O Si Si Si O O Si Si O O O O O O Si O O O O O Si O Si Si O Si O O O O Hf O Hf Hf Hf O O O O O O Hf Hf Hf O O O Hf Hf Hf O O O O O Hf O O O O Hf Hf O O Hf O Hf O O O Hf Hf O O O Hf Hf O O Hf O Hf Hf O Hf O Hf O O O O O O O O O O O O O O O Ti O Ti Ti Ti O O Ho O O O O O O O O O Ti Ho Ti", "tags": "00011101010000001100100100011011000111101101111110000000010110110001011022212212211211211212211211212222111122221212121212111122212211111111222211111111111111111111111", "positions_angstrom": [[7.484, 8.54, 6.303], [7.099, 0.85, 6.292], [1.597, 6.34, 5.961], [1.187, 9.833, 17.257], [4.761, 6.527, 11.206], [8.691, 10.275, 11.832], [4.735, 9.194, 8.97], [1.517, 7.912, 11.128], [6.748, 2.186, 5.425], [0.53, 0.54, 10.893], [2.865, 2.581, 6.428], [6.34, 3.605, 7.536], [8.898, 7.745, 6.35], [1.711, 3.65, 5.992], [1.023, 4.974, 6.602], [5.766, 0.5, 7.192], [5.518, 4.293, 12.288], [7.167, 7.69, 12.493], [5.43, 6.338, 6.067], [4.28, 2.982, 5.788], [6.029, 1.406, 12.07], [6.027, 9.98, 8.442], [9.657, 0.68, 8.122], [10.25, 8.397, 14.205], [5.428, 6.012, 7.682], [2.886, 7.628, 7.918], [1.308, 4.886, 8.205], [5.126, 4.977, 10.881], [9.968, 5.096, 10.218], [9.919, 5.189, 6.411], [6.466, 0.313, 9.753], [10.192, 3.188, 14.898], [6.574, 5.019, 8.319], [10.076, 2.051, 8.916], [5.82, 3.424, 5.995], [1.821, 2.738, 10.288], [5.308, 0.532, 10.904], [3.422, 1.972, 15.486], [2.717, 5.976, 18.585], [6.456, 7.503, 5.637], [4.095, 1.395, 10.243], [9.962, 2.84, 11.428], [7.07, 8.876, 7.851], [1.581, 6.487, 10.373], [9.675, 4.402, 11.649], [6.431, 4.896, 9.898], [0.428, 4.552, 14.443], [1.395, 8.509, 14.086], [9.852, 9.928, 10.764], [3.097, 2.569, 8.028], [2.08, 8.963, 5.832], [1.762, 10.338, 6.662], [2.645, 7.499, 6.313], [8.332, 1.097, 7.312], [2.472, 10.2, 8.106], [7.482, 9.965, 5.492], [10.321, 6.966, 8.361], [2.536, 8.85, 10.315], [4.007, 6.961, 5.624], [0.573, 5.846, 9.3], [1.896, 7.83, 12.68], [2.395, 1.121, 5.907], [9.358, 10.02, 9.219], [4.001, 4.084, 10.1], [0.201, 0.15, 6.992], [9.241, 6.435, 7.24], [7.943, 5.784, 7.932], [0.379, 2.059, 10.352], [3.154, 8.936, 8.84], [10.476, 8.465, 11.062], [3.301, 2.696, 9.636], [5.884, 4.93, 5.339], [5.656, 4.159, 21.322], [5.659, 7.66, 21.316], [8.184, 0.666, 21.516], [0.225, 8.049, 19.264], [8.181, 7.664, 21.513], [4.4, 0.659, 22.899], [0.79, 0.629, 18.916], [9.65, 4.162, 22.911], [2.93, 7.656, 21.506], [6.715, 5.987, 19.731], [2.358, 4.656, 17.642], [0.409, 0.672, 21.318], [7.787, 2.356, 16.469], [9.526, 1.607, 18.419], [4.401, 4.157, 22.905], [4.616, 1.009, 19.47], [8.765, 9.51, 15.407], [5.69, 2.411, 23.279], [4.782, 7.886, 17.264], [0.406, 4.16, 21.328], [9.65, 7.663, 22.9], [3.392, 3.908, 15.993], [7.85, 0.448, 18.748], [3.25, 2.405, 23.334], [8.006, 9.944, 17.092], [5.842, 0.684, 17.936], [0.442, 9.414, 23.262], [1.989, 4.414, 14.708], [1.818, 9.41, 21.795], [0.408, 7.658, 21.318], [2.934, 0.662, 21.509], [3.251, 9.407, 23.32], [9.801, 4.171, 17.478], [5.71, 7.728, 19.2], [5.797, 4.122, 19.163], [4.916, 7.922, 14.029], [8.5, 5.918, 23.333], [9.653, 0.663, 22.903], [5.661, 0.67, 21.32], [1.814, 2.41, 21.808], [7.487, 4.906, 14.755], [5.689, 9.41, 23.267], [4.265, 2.895, 19.555], [7.066, 5.912, 21.805], [1.904, 0.624, 15.819], [8.181, 4.163, 21.525], [4.237, 5.931, 19.075], [3.251, 5.912, 23.331], [8.818, 5.912, 16.76], [7.068, 9.414, 21.803], [9.689, 9.692, 19.264], [5.141, 3.448, 17.172], [3.146, 9.183, 17.909], [6.931, 2.401, 19.633], [4.399, 7.657, 22.895], [1.814, 5.907, 21.807], [8.503, 9.413, 23.331], [0.734, 3.884, 18.787], [0.44, 5.914, 23.279], [7.066, 2.413, 21.81], [9.562, 6.903, 18.217], [2.965, 0.697, 18.395], [8.201, 7.528, 15.601], [1.509, 5.678, 19.671], [1.726, 9.38, 19.715], [4.366, 9.228, 19.501], [7.011, 9.274, 19.668], [7.203, 10.417, 14.455], [8.502, 2.412, 23.339], [5.69, 5.911, 23.271], [0.442, 2.409, 23.282], [2.93, 4.158, 21.522], [8.13, 2.37, 13.294], [3.685, 9.996, 16.106], [1.078, 2.205, 17.142], [6.688, 3.756, 16.148], [0.129, 5.0, 12.862], [4.1, 7.375, 15.506], [7.553, 0.784, 12.841], [5.456, 7.914, 12.265], [7.142, 5.009, 17.451], [1.467, 2.373, 19.742], [8.728, 6.66, 13.608], [5.823, 2.918, 14.664], [1.728, 10.086, 14.156], [4.365, 5.598, 15.581], [8.225, 4.826, 12.213], [2.111, 7.378, 18.052], [2.296, 7.697, 15.204], [10.168, 5.76, 15.217], [5.021, 9.61, 11.63], [10.058, 0.624, 15.614], [6.909, 3.776, 13.334], [5.392, 0.885, 15.831], [9.723, 2.277, 16.434]]}, "notes_on_the_results": {"known_limit": "Where our DFT code holds a lanthanide's 4f shell in the core, it uses pslibrary's PAW files with an added f projector. That projector was set by agreement with VASP, so a repeat in VASP isn't wholly independent. "}, "run_times": ["melt and quench of 2 cells with the learned potential PET-MAD, 64 runs (167 atoms): 1,998 to 6,622 s each on 4 vCPUs (AMD EPYC, Intel Xeon).", "r²SCAN relaxation in our DFT code, 128 runs (167 atoms): 124 to 1,223 s each on 16 vCPUs (AMD EPYC, Intel Xeon).", "HSE06 single point in our DFT code, 4 runs (167 atoms): 518 to 1,206 s each on 16 vCPUs (AMD EPYC, Intel Xeon)."]}